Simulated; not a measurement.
{"formula": "MgGeN2", "space_group": "Pna2_1", "property": "Pockels effect", "method": {"name": "r²SCAN perturbation theory for χ⁽²⁾, the Raman tensors, the Born charges and the vibrations at Γ, in a clamped cell at 0 K and at low optical frequency", "program": "The DFT code, with our own scripts for combining those by Veithen, Gonze and Ghosez's formula", "known_error": "In our tests on ten bulk crystals with gaps over 1.5 eV in r²SCAN, a main entry was typically 16% from the measured one and 0.6 to 1.3 times it, but three or four times off against films of AlN and GaN, and other entries were rougher."}, "notes": ["r is in Voigt's notation, with x, y and z along a, b and c. Symmetry gives the entries that aren't listed, and all change sign in the inverted crystal.", "Each largest value is over all polarisations of the light and directions of the field. The field's sense, which isn't given, is the one that makes r positive, and its parts' signs follow that.", "A field E changes the refractive index n by −n³rE/2.", "The remaining notes are on the crystal's structure and ground state.", "The gap in r²SCAN is typically 20 to 30% too narrow, by our tests."], "structure": {"cell": {"a": 5.498, "b": 6.606, "c": 5.171}, "sites": [["Mg", "4a", 0.0849, 0.1234, 0], ["Ge", "4a", 0.0736, 0.6258, 0.0078], ["N", "4a", 0.0598, 0.6066, 0.3673], ["N", "4a", 0.1006, 0.1439, 0.406]], "relaxed_in": "r²SCAN", "starting_structure": "a calculated one from the Materials Project"}, "values": {"largest_r_pm_per_V": 0.82, "largest_n3r_pm_per_V": 8.33, "largest_n3r_over_the_permittivity_along_the_field_pm_per_V": 0.89, "of_the_largest_r": {"light_polarised": "along c", "field": "along c", "electrons_part_pm_per_V": -0.32, "ions_part_pm_per_V": 1.14, "clamped_permittivity_along_the_field": 9.41, "vibrations_that_give_most": [{"frequency_cm-1": 586, "part_pm_per_V": 0.58, "kinetic_energy": "81% on N and 14% on Ge"}, {"frequency_cm-1": 475, "part_pm_per_V": 0.25, "kinetic_energy": "77% on N and 18% on Mg"}, {"frequency_cm-1": 752, "part_pm_per_V": 0.19, "kinetic_energy": "94% on N"}]}, "r_pm_per_V": {"r33": 0.82, "r23": -0.31, "r13": -0.2, "r51": -0.1, "r42": -0.08}, "electrons_parts_pm_per_V": {"r33": -0.32, "r23": 0.33, "r13": 0.37, "r51": 0.37, "r42": 0.32}, "ions_parts_pm_per_V": {"r33": 1.14, "r23": -0.64, "r13": -0.57, "r51": -0.47, "r42": -0.41}, "refractive_indices_for_light_polarised": {"along a": 2.171, "along b": 2.126, "along c": 2.166}}, "ground_state": {"method": "r²SCAN", "program": "dft", "energy_above_hull_meV_per_atom": 0, "magnetic_order": "none"}, "notes_on_the_results": {"notes": ["The electrons' response keeps r²SCAN's own gap, which is about 3.3 eV on its k-mesh, though a mesh can miss the band edges. The cell is clamped, as above its acoustic resonances, so the part that a piezoelectric strain adds is left out.", "The product n³r is largest for about the same light and field as r.", "The ratio of n³r to the clamped permittivity along the field is largest for about the same light and field as r.", "The remaining notes are on the crystal's structure and ground state.", "An estimate puts this formula's other structure higher. It rests on a stored DFT result in the DFT code's r²SCAN+rVV10, shifted by a fit to the scale of the DFT code's r²SCAN. Only the shift depends on a structure that a learned potential relaxed."]}, "run_times": {"this_property": ["r²SCAN DFPT Raman tensors and χ⁽²⁾ with their ground state (16 atoms, 3×3×3 k-mesh, 288-point k-mesh for the field's response in a reduced basis): 18 min on 16 vCPUs (AMD EPYC).", "r²SCAN DFPT Γ-point phonons, permittivity and Born charges with their ground state (16 atoms, 54 k-points, 360-point k-mesh for the field's response in a reduced basis): 4.0 min on 16 vCPUs (AMD EPYC).", "Together these used 6.0 vCPU-hours."]}}